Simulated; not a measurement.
{"formula": "NiIr5", "space_group": "Cm", "property": "magnetic moments under pressure", "method": {"name": "r²SCAN, from cells of slightly less and more volume with the shape and atoms relaxed, at 0 K", "program": "dft", "known_error": "In our tests of r²SCAN on three strongly magnetic metals, the net moment's fall with pressure was within 12% of the measured one in two of them, but three times too small in YFe₂, and in 29 crystals whose d ln m/d ln V was 1 or more, another meta-GGA found no magnetic order in half, and typically differed by a factor of two in the rest."}, "notes": ["The values leave out spin–orbit coupling.", "The remaining notes are on the crystal's structure and ground state.", "r²SCAN can give a metal moments that are too large, or that the real one lacks, and can choose the wrong order."], "structure": {"cell": {"a": 9.843, "b": 2.717, "c": 6.384, "beta": 104.71}, "sites": [["Ni", "2a", 0, 0, 0], ["Ir", "2a", 0.0562, 0, 0.6151], ["Ir", "2a", 0.3341, 0, 0.6731], ["Ir", "2a", 0.3872, 0, 0.275], ["Ir", "2a", 0.6642, 0, 0.3301], ["Ir", "2a", 0.7209, 0, 0.9467]], "relaxed_in": "r²SCAN", "starting_structure": "a calculated one from the Alexandria database"}, "values": {"log_moment_slope_with_log_volume": 5.06, "hydrostatic_bulk_modulus_GPa": 334}, "ground_state": {"method": "r²SCAN", "program": "dft", "energy_above_hull_meV_per_atom": 78, "magnetic_order": "antiferromagnetic"}, "notes_on_the_results": {"notes": ["With 2% less and more volume (steps of 0.02 in ln V), and the shape and atoms relaxed, in the same magnetic order, the pressure changes by +7.02 and −6.34 GPa, which is a bulk modulus of 334 GPa. Each 1% of volume changes a by 0.31%, b by 0.33% and c by 0.35%, and the angles too.", "The integral of the spin density's size, which is 0.25 μB per atom, changes by −10.92% when squeezed and by +9.31% when stretched, so d ln m/d ln V is 5.06.", "The remaining notes are on the crystal's structure and ground state.", "Another structure of this formula, one from Alexandria in space group Pmmn, lies 40 meV per atom below the crystal."]}, "run_times": {"this_property": ["r²SCAN relaxation in a fixed cell, 7 runs (12 atoms, 540 k-points, spin-polarised): from 27 s (2 steps) to 2.3 min (3 steps) on 16 vCPUs, summing to 8.2 min."]}}